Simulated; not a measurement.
{"formula": "HfZr2AuN", "space_group": "P4/mmm", "property": "plasma frequency and Fermi velocity", "method": {"name": "r²SCAN", "program": "The DFT code and BoltzTraP2 26.3.1", "known_error": "In our tests on 28 metals, its plasma frequencies missed the measured ones by 13% in the median and were mostly too high, most of all in the magnets Fe and FeSn, at 1.7 and 2.6 times the measured."}, "notes": ["BoltzTraP2 interpolated the bands from 231 irreducible k-points. The sums over the Fermi surface are at 300 K, without spin–orbit coupling. The plasma frequency is Drude's, unscreened. All electrons are taken to have one mean free path λ, which isn't calculated. Correlations that make electrons heavier are left out."], "structure": {"cell": {"a": 4.445, "c": 4.389}, "sites": [["Hf", "1a", 0, 0, 0], ["Zr", "2e", 0, 0.5, 0.5], ["Au", "1c", 0.5, 0.5, 0], ["N", "1b", 0, 0, 0.5]], "relaxed_in": "r²SCAN", "starting_structure": "a calculated one from the Alexandria database"}, "values": {"plasma_frequency_eV": 3.84, "rms_fermi_velocity_1e5_m_per_s": 4.3, "resistivity_times_mean_free_path_1e-16_ohm_m2": 14.7, "lowest_plasma_frequency_eV": 3.67, "highest_plasma_frequency_eV": 3.93, "resistivity_times_mean_free_path_along_best_axis_1e-16_ohm_m2": 14.2, "resistivity_times_mean_free_path_along_worst_axis_1e-16_ohm_m2": 15.7}, "ground_state": {"method": "r²SCAN", "program": "dft", "energy_above_hull_meV_per_atom": 91, "magnetic_order": "none"}, "notes_on_the_results": {"notes": ["The plasma frequency is 3.93 eV in the ab plane and 3.67 along c, with a root mean square of 3.84. On their own k-mesh, these sums have 0.53 states per eV and atom at the Fermi level.", "The resistivity times λ is 14.2 × 10⁻¹⁶ Ω m² in the ab plane and 15.7 along c, with a harmonic mean of 14.7."]}, "run_times": {"this_property": ["r²SCAN single point with band energies, 3 runs (5 atoms, 490 k-points): from 7 s (bands at 231 k-points) to 14 s (bands at 320 k-points) on 4 vCPUs (AMD EPYC), summing to 31 s.", "BoltzTraP2, band interpolation and Boltzmann transport, 2 runs (5 atoms, 6 bands): 7 s (100 irreducible k-points) and 7 s (231 irreducible k-points) on 4 vCPUs (AMD EPYC).", "Together these used 3.0 vCPU-minutes."]}}